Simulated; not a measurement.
{"formula": "Li2Ti2(PO4)3", "space_group": "Pbcn", "property": "band gap", "method": {"name": "HSE06, without phonons or spin–orbit coupling", "program": "dft", "known_error": "In our tests on seven magnetic oxides of Ti or V, HSE06's gap was 0.9 to 2.2 eV wider than the measured one."}, "notes": ["HSE06 can hold up moments and open a false gap in a compound that is really a metal, as many with one d electron or a mixed valence are.", "The remaining notes are on the crystal's structure and ground state.", "r²SCAN+U can choose the wrong magnetic order, or give one to a crystal that really has none.", "A U can give moments to a compound with one d electron that really has none, as it does the metal SrVO₃, and VO₂, whose ions really pair."], "caution": "The crystal's structure or ground state is in some doubt; see the notes after the results.", "values": {"band_gap_eV": 0.29, "gap_type": "direct", "valence_top_at": "Γ", "conduction_bottom_at": "Γ", "least_direct_gap_eV": 0.29, "sizes_of_the_largest_moments_within_atomic_spheres_μB": {"Ti": 0.37}}, "structure": {"cell": {"a": 12.077, "b": 8.62, "c": 8.664}, "sites": [["Li", "8d", 0.1834, 0.2154, 0.2234], ["Ti", "8d", 0.1124, 0.2533, 0.5378], ["P", "4c", 0, 0.4593, 0.25], ["P", "8d", 0.1465, 0.1048, 0.896], ["O", "8d", 0.0295, 0.1543, 0.9412], ["O", "8d", 0.0658, 0.4423, 0.6364], ["O", "8d", 0.0826, 0.3528, 0.3341], ["O", "8d", 0.1568, 0.0725, 0.3945], ["O", "8d", 0.1758, 0.1665, 0.7339], ["O", "8d", 0.2269, 0.1732, 0.0158]], "relaxed_in": "r²SCAN+U (U = 1.4 eV on Ti)", "starting_structure": "a measured one from the Crystallography Open Database"}, "ground_state": {"method": "r²SCAN+U", "program": "dft", "energy_above_hull_meV_per_atom": 0, "band_gap_eV": 0.1, "magnetic_order": "ferromagnetic", "kind_of_order_is_decided_in_this_method": false}, "notes_on_the_results": {"notes": ["Both edges belong to the majority spin.", "The remaining notes are on the crystal's structure and ground state.", "The magnetic order is undecided, since the lowest states are too close to rank with confidence."]}, "run_times": {"this_property": ["HSE06 single point with band energies, 3 runs (76 atoms, 8 k-points, bands at 4 k-points, spin-polarised): 2.0 to 2.4 min each on 32 vCPUs (AMD EPYC), summing to 6.5 min.", "PBEsol+U single point, 2 runs (76 atoms, 4 k-points, spin-polarised): 73 to 77 s each on 4 vCPUs (AMD EPYC).", "PBEsol+U search for the lowest filling of the orbitals (76 atoms, 4 k-points, spin-polarised, light settings): 5.1 min on 16 vCPUs (AMD EPYC).", "Together these used 5.0 vCPU-hours."]}}